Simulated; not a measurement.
{"formula": "LiInGaI3", "space_group": "P2_1/m", "property": "Bader charges", "method": {"name": "r²SCAN+rVV10, with Bader's analysis of the density", "program": "our DFT code", "known_error": "In our tests on over 100 crystals, our DFT code's and VASP's mean charges of an element differed by 0.01 e in the median, and by about 0.3 e at most, in perchlorates, where our DFT code's match a calculation with all the electrons."}, "notes": ["Sites are numbered by element in the order of the structure's list, and are given only where an element's atoms differ by 0.05 e or more.", "A Bader charge is not an oxidation state: in a salt it's usually smaller, and in an alloy it also counts how the atoms share the space.", "Our own script averages the atoms' charges, and gives any maximum of the density on a bond between two like atoms of a non-metal or metalloid to those atoms.", "The values leave out spin–orbit coupling.", "The remaining notes are on the crystal's structure and ground state.", "The gap of a halide in r²SCAN+rVV10 is typically 25 to 35% too narrow, by our tests."], "structure": {"cell": {"a": 9.294, "b": 4.667, "c": 10.202, "beta": 102.98}, "sites": [["Li", "2e", 0.0941, 0.25, 0.1045], ["In", "2e", 0.1865, 0.25, 0.7207], ["Ga", "2e", 0.6577, 0.25, 0.6357], ["I", "2e", 0.1016, 0.25, 0.3752], ["I", "2e", 0.5694, 0.25, 0.3212], ["I", "2e", 0.7944, 0.25, 0.9789]], "relaxed_in": "r²SCAN+rVV10", "starting_structure": "a calculated one from the Alexandria database"}, "values": {"mean_charges_e": {"Li": 0.89, "In": 0.64, "Ga": 0.54, "I": -0.69}, "charges_of_unlike_sites_e": {"I1": -0.67, "I2": -0.57, "I3": -0.83}, "mean_basin_volumes_Å3": {"Li": 4.1, "In": 31.9, "Ga": 24.2, "I": 49.6}}, "ground_state": {"method": "r²SCAN+rVV10", "program": "our DFT code", "energy_above_hull_meV_per_atom": 88, "magnetic_order": "none"}, "notes_on_the_results": {"notes": ["The basins leave out 3% of the cell, where the density is under 0.001 electrons per bohr³."]}, "run_times": {"this_property": ["Our DFT code, r²SCAN+rVV10 single point with Bader charges (12 atoms, 90 k-points): 22 s on 16 vCPUs (Intel Xeon)."]}}